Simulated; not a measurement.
{"series": "on hydroxylated monoclinic ZrO₂(-111), with 4.5 bridging OH per nm²: a precursor of Zr binds at O–H and loses NMe₂ as HNMe₂", "what_changes": "the rest of the precursor", "about": "These values are gathered from the members' own records, and the series may have further members that aren't given here. A pair of members is compared in the methods that have both. The methods disagree on it if two put it in opposite orders, each by more than any stated margin, and it's otherwise too close to tell if one is within that margin. Signs are counted likewise. A percentage is null where the mean size is within the margin. Agreement between methods doesn't show that they're right.", "quantities": [{"quantity": "the largest rise on the whole way from the reactants to the products, any desorption included, in eV", "methods_and_checks": ["Plane-wave PAW DFT on slabs in the DFT code, with no zero-point terms. A learned potential proposed the structures, r²SCAN+rVV10 converged them, and any other method is a single point on those. This sort of step missed our check against measurements. Against 4 measured apparent activation energies, of silanes with silica's OH and of water with Al–CH₃, with zero-point terms added, r²SCAN+rVV10 was off by 0.27 eV on average (31% of their mean size), and too low in 2. On the same structures the error was 0.26 eV (30%) in HSE06-D3(BJ), 0.28 eV (33%) in rev-vdW-DF2, 0.48 eV (56%) in RPBE. Of 5 differences over 0.3 eV between those cases, r²SCAN+rVV10 had the right sign in 3, and was off by 0.45 eV (55%) on average. One reference was measured in supercritical CO₂, and one is our slope through two measured rates. No barrier of a metal precursor, or on a nitride, was checked. As a rough test of energies, one molecule's ligand exchanges in r²SCAN+rVV10 released this share of a whole cycle's measured heat, which includes the film's condensation: 72% for Al₂O₃. RPBE has no dispersion term, so can put a state that dispersion binds, as it does a large adsorbed molecule, far too high. The methods' agreement is therefore also counted without it."], "members": [{"member": "Zr(NMe₂)₄", "note": "Its own record lists a doubt. Its largest rise ends at a product far above its lowest.", "r²SCAN+rVV10": 0.73, "HSE06-D3(BJ)": 0.64, "rev-vdW-DF2": 0.59, "RPBE": 1.14, "ωB97M-V": 0.78}, {"member": "ZrCp(NMe₂)₃", "note": "Its own record lists a doubt. Its largest rise ends at a product far above its lowest. Its barrier is out of a deeper well, in which a bond has already changed.", "r²SCAN+rVV10": 0.27, "HSE06-D3(BJ)": 0.32, "rev-vdW-DF2": 0.24, "RPBE": 1.26, "ωB97M-V": 0.28}], "agreement": {"margin": 0.03, "all methods but RPBE": {"on_each_member's_sign": {"agree": 2, "disagree": 0}, "on_each_pair's_order": {"agree": 1, "disagree": 0}}, "all methods": {"on_each_member's_sign": {"agree": 2, "disagree": 0}, "on_each_pair's_order": {"agree": 0, "disagree": 1}}, "HSE06-D3(BJ) against r²SCAN+rVV10": {"on_each_member's_sign": {"agree": 2, "disagree": 0}, "on_each_pair's_order": {"agree": 1, "disagree": 0}, "mean_difference": -0.02, "mean_absolute_difference_as_percent_of_the_mean_size": 14.0, "mean_absolute_difference_in_changes_between_members_as_percent_of_their_mean_size": 30.4}, "rev-vdW-DF2 against r²SCAN+rVV10": {"on_each_member's_sign": {"agree": 2, "disagree": 0}, "on_each_pair's_order": {"agree": 1, "disagree": 0}, "mean_difference": -0.085, "mean_absolute_difference_as_percent_of_the_mean_size": 17.0, "mean_absolute_difference_in_changes_between_members_as_percent_of_their_mean_size": 23.9}, "ωB97M-V against r²SCAN+rVV10": {"on_each_member's_sign": {"agree": 2, "disagree": 0}, "on_each_pair's_order": {"agree": 1, "disagree": 0}, "mean_difference": 0.03, "mean_absolute_difference_as_percent_of_the_mean_size": 6.0, "mean_absolute_difference_in_changes_between_members_as_percent_of_their_mean_size": 8.7}, "RPBE against r²SCAN+rVV10": {"on_each_member's_sign": {"agree": 2, "disagree": 0}, "on_each_pair's_order": {"agree": 0, "disagree": 1}, "mean_difference": 0.7, "mean_absolute_difference_as_percent_of_the_mean_size": 140.0, "mean_absolute_difference_in_changes_between_members_as_percent_of_their_mean_size": 126.1}}}, {"quantity": "the adsorption energy, in eV", "methods_and_checks": ["Plane-wave PAW DFT on slabs in the DFT code, with no zero-point terms. A learned potential proposed the structures, r²SCAN+rVV10 converged them, and any other method is a single point on those. This sort of step missed our check against measurements. Against 4 measured apparent activation energies, of silanes with silica's OH and of water with Al–CH₃, with zero-point terms added, r²SCAN+rVV10 was off by 0.27 eV on average (31% of their mean size), and too low in 2. On the same structures the error was 0.26 eV (30%) in HSE06-D3(BJ), 0.28 eV (33%) in rev-vdW-DF2, 0.48 eV (56%) in RPBE. Of 5 differences over 0.3 eV between those cases, r²SCAN+rVV10 had the right sign in 3, and was off by 0.45 eV (55%) on average. One reference was measured in supercritical CO₂, and one is our slope through two measured rates. No barrier of a metal precursor, or on a nitride, was checked. As a rough test of energies, one molecule's ligand exchanges in r²SCAN+rVV10 released this share of a whole cycle's measured heat, which includes the film's condensation: 72% for Al₂O₃. RPBE has no dispersion term, so can put a state that dispersion binds, as it does a large adsorbed molecule, far too high. The methods' agreement is therefore also counted without it."], "members": [{"member": "Zr(NMe₂)₄", "note": "Its own record lists a doubt. In its adsorbed state a bond of the surface's own has already changed. Its largest rise ends at a product far above its lowest.", "r²SCAN+rVV10": -3.07, "HSE06-D3(BJ)": -3.25, "rev-vdW-DF2": -2.44, "RPBE": 0.74, "ωB97M-V": -3.32}, {"member": "ZrCp(NMe₂)₃", "note": "Its own record lists a doubt. Its largest rise ends at a product far above its lowest. Its barrier is out of a deeper well, in which a bond has already changed.", "r²SCAN+rVV10": -1.42, "HSE06-D3(BJ)": -1.61, "rev-vdW-DF2": -1.03, "RPBE": 1.26, "ωB97M-V": -1.57}], "agreement": {"margin": 0.03, "all methods but RPBE": {"on_each_member's_sign": {"agree": 2, "disagree": 0}, "on_each_pair's_order": {"agree": 1, "disagree": 0}}, "all methods": {"on_each_member's_sign": {"agree": 0, "disagree": 2}, "on_each_pair's_order": {"agree": 1, "disagree": 0}}, "HSE06-D3(BJ) against r²SCAN+rVV10": {"on_each_member's_sign": {"agree": 2, "disagree": 0}, "on_each_pair's_order": {"agree": 1, "disagree": 0}, "mean_difference": -0.185, "mean_absolute_difference_as_percent_of_the_mean_size": 8.2, "mean_absolute_difference_in_changes_between_members_as_percent_of_their_mean_size": 0.6}, "rev-vdW-DF2 against r²SCAN+rVV10": {"on_each_member's_sign": {"agree": 2, "disagree": 0}, "on_each_pair's_order": {"agree": 1, "disagree": 0}, "mean_difference": 0.51, "mean_absolute_difference_as_percent_of_the_mean_size": 22.7, "mean_absolute_difference_in_changes_between_members_as_percent_of_their_mean_size": 14.5}, "ωB97M-V against r²SCAN+rVV10": {"on_each_member's_sign": {"agree": 2, "disagree": 0}, "on_each_pair's_order": {"agree": 1, "disagree": 0}, "mean_difference": -0.2, "mean_absolute_difference_as_percent_of_the_mean_size": 8.9, "mean_absolute_difference_in_changes_between_members_as_percent_of_their_mean_size": 6.1}, "RPBE against r²SCAN+rVV10": {"on_each_member's_sign": {"agree": 0, "disagree": 2}, "on_each_pair's_order": {"agree": 1, "disagree": 0}, "mean_difference": 3.24, "mean_absolute_difference_as_percent_of_the_mean_size": 144.5, "mean_absolute_difference_in_changes_between_members_as_percent_of_their_mean_size": 68.5}}}, {"quantity": "the reaction energy, in eV", "methods_and_checks": ["Plane-wave PAW DFT on slabs in the DFT code, with no zero-point terms. A learned potential proposed the structures, r²SCAN+rVV10 converged them, and any other method is a single point on those. This sort of step missed our check against measurements. Against 4 measured apparent activation energies, of silanes with silica's OH and of water with Al–CH₃, with zero-point terms added, r²SCAN+rVV10 was off by 0.27 eV on average (31% of their mean size), and too low in 2. On the same structures the error was 0.26 eV (30%) in HSE06-D3(BJ), 0.28 eV (33%) in rev-vdW-DF2, 0.48 eV (56%) in RPBE. Of 5 differences over 0.3 eV between those cases, r²SCAN+rVV10 had the right sign in 3, and was off by 0.45 eV (55%) on average. One reference was measured in supercritical CO₂, and one is our slope through two measured rates. No barrier of a metal precursor, or on a nitride, was checked. As a rough test of energies, one molecule's ligand exchanges in r²SCAN+rVV10 released this share of a whole cycle's measured heat, which includes the film's condensation: 72% for Al₂O₃. RPBE has no dispersion term, so can put a state that dispersion binds, as it does a large adsorbed molecule, far too high. The methods' agreement is therefore also counted without it."], "members": [{"member": "Zr(NMe₂)₄", "note": "Its own record lists a doubt. Its largest rise ends at a product far above its lowest.", "r²SCAN+rVV10": -3.22, "HSE06-D3(BJ)": -3.55, "rev-vdW-DF2": -2.76, "RPBE": -0.88, "ωB97M-V": -3.42}, {"member": "ZrCp(NMe₂)₃", "note": "Its own record lists a doubt. Its largest rise ends at a product far above its lowest. Its barrier is out of a deeper well, in which a bond has already changed.", "r²SCAN+rVV10": -2.87, "HSE06-D3(BJ)": -3.24, "rev-vdW-DF2": -2.42, "RPBE": -0.51, "ωB97M-V": -3.09}], "agreement": {"margin": 0.03, "all methods but RPBE": {"on_each_member's_sign": {"agree": 2, "disagree": 0}, "on_each_pair's_order": {"agree": 1, "disagree": 0}}, "all methods": {"on_each_member's_sign": {"agree": 2, "disagree": 0}, "on_each_pair's_order": {"agree": 1, "disagree": 0}}, "HSE06-D3(BJ) against r²SCAN+rVV10": {"on_each_member's_sign": {"agree": 2, "disagree": 0}, "on_each_pair's_order": {"agree": 1, "disagree": 0}, "mean_difference": -0.35, "mean_absolute_difference_as_percent_of_the_mean_size": 11.5, "mean_absolute_difference_in_changes_between_members_as_percent_of_their_mean_size": 11.4}, "rev-vdW-DF2 against r²SCAN+rVV10": {"on_each_member's_sign": {"agree": 2, "disagree": 0}, "on_each_pair's_order": {"agree": 1, "disagree": 0}, "mean_difference": 0.455, "mean_absolute_difference_as_percent_of_the_mean_size": 14.9, "mean_absolute_difference_in_changes_between_members_as_percent_of_their_mean_size": 2.9}, "ωB97M-V against r²SCAN+rVV10": {"on_each_member's_sign": {"agree": 2, "disagree": 0}, "on_each_pair's_order": {"agree": 1, "disagree": 0}, "mean_difference": -0.21, "mean_absolute_difference_as_percent_of_the_mean_size": 6.9, "mean_absolute_difference_in_changes_between_members_as_percent_of_their_mean_size": 5.7}, "RPBE against r²SCAN+rVV10": {"on_each_member's_sign": {"agree": 2, "disagree": 0}, "on_each_pair's_order": {"agree": 1, "disagree": 0}, "mean_difference": 2.35, "mean_absolute_difference_as_percent_of_the_mean_size": 77.2, "mean_absolute_difference_in_changes_between_members_as_percent_of_their_mean_size": 5.7}}}]}